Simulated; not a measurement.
{"formula": "CdMn3Cl8", "space_group": "R-3m", "property": "altermagnetism and spin splitting", "method": {"name": "r²SCAN+U+rVV10 (U = 1.7 eV on Mn)", "program": "dft", "known_error": "Its classing of a given order agreed with a second analysis for all 137 antiferromagnets in our tests, so it is as sure as the calculated order and structure."}, "notes": ["The remaining notes are on the crystal's structure and ground state.", "In our tests on five chlorides and bromides, the gap in r²SCAN with a U was up to 1.5 eV too narrow.", "r²SCAN+U+rVV10 can choose the wrong magnetic order, or give one to a crystal that really has none."], "structure": {"cell": {"a": 7.459, "c": 17.439}, "sites": [["Cd", "3a", 0, 0, 0], ["Mn", "9e", 0.5, 0, 0], ["Cl", "6c", 0, 0, 0.2538], ["Cl", "18h", 0.1621, 0.8379, 0.5861]], "relaxed_in": "r²SCAN+U+rVV10 (U = 1.7 eV on Mn)", "starting_structure": "a calculated one from the Alexandria database"}, "values": {"is_altermagnet": false, "largest_spin_moment_within_a_sphere_μB": 4.51}, "ground_state": {"method": "r²SCAN+U+rVV10", "program": "dft", "energy_above_hull_meV_per_atom": 3, "magnetic_order": "antiferromagnetic"}, "notes_on_the_results": {"notes": ["In the calculated order, spins are parallel out to 3.73 Å, and opposed in all of the Mn–Mn pairs at 6.20 Å and in none at 6.46 Å. The real crystal's pattern can be another.", "It isn't an altermagnet, since a translation takes one spin's atoms to the other's, which makes the two spins' bands the same at every k-point. None of the orders that were searched is one.", "The remaining notes are on the crystal's structure and ground state.", "The crystal's relaxation began in space group C2/m with 12 atoms in the primitive cell, and ended within 0.03 Å of the higher symmetry of space group R-3m."]}}